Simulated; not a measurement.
{"material": "AlN with In on 33.3% of the cation sites, as a (0001) film at -3% biaxial strain", "wanted": "its permittivity, stiffness and piezoelectric constants", "series": ["AlN with 16 X on cation sites, in a cell of 48 formula units, as a film at -3% strain: the element X changes", "AlN with n In on cation sites, in a cell of 48 formula units, as a film at -3% strain: the number n changes", "AlN with 16 In on cation sites, in a cell of 48 formula units, as a film: the strain changes"], "method": "Plane-wave PAW DFT in our DFT code, at 0 K, in a neutral periodic cell of 48 formula units, Al32In16N48, with a smooth cutoff centred at 570 eV (510 in HSE06). Structures were searched with the learned potential PET-MAD, and relaxed on the forces of r²SCAN+rVV10. The cations are in one fixed quasi-random arrangement. The film is a bulk cell with no surfaces, whose plane is held at this strain from the same composition's stress-free wurtzite phase (positive is tensile). Its height is free. Values in r²SCAN, PBEsol and LDA are each relaxed again in that functional, on its own lattice. Gaps are between the last filled and the first empty level on four k-points that include Γ, after a search for lower electronic states, and HSE06's are on the r²SCAN+rVV10 structures. Optical permittivities and Born charges are by perturbation theory, on k-points that our DFT code refines. The ions' harmonic response, the stiffness and the Berry phases are by finite differences on the k-point (¼, ¼, ¼).", "definitions": "Permittivities are relative and at fixed strain, stiffnesses are at fixed field, and piezoelectric constants are the proper ones. All are those of one domain, with no part from moving walls, hopping defects or a change of phase. Axis 3 is c, from a cation to the anion that it bonds along c, and the tensors are averaged about it. d33f = e33/C33 and e31f = e31 − e33·C13/C33 are a clamped film's, kt² = e33²/(e33² + ε₀·ε33·C33), and the sound speed is the longitudinal one at open circuit. Stiffnesses are the slopes of the stress in the strained state, and C13 is that of σ3. The effective polar frequency is that at which one vibration with all the Born charges' strength would give the ions' part of the permittivity. The shifts are means along axis 3, for a field or a strain along it, and linearity is tested only there. Coordinations are Hoppe's effective ones.", "known_errors": ["Mean errors of r²SCAN+rVV10 against measurements at room temperature, with marks that were set beforehand: undoped wurtzites' stiffness, 5% on 15 values (mark 10%); undoped wurtzites' piezoelectric constants, 17% on 6 values (mark 20%); undoped wurtzites' static permittivity, 8% on 5 values (mark 15%); AlScN's stiffness, 5% on 14 values (mark 10%) and 8% on 6 changes with doping (mark 50%); AlScN's piezoelectric constants e, 10% on 11 values (mark 20%) and 22% on 2 changes with doping (mark 50%); AlScN's piezoelectric constants d, 13% on 7 values (mark 30%); d33 in wurtzite alloys other than AlScN, 57% on 4 values (mark 30%), which misses; their gain in d33, 37% on 6 changes with doping (mark 50%); AlN alloys' coupling, 36% on 7 values (mark 30%) and 65% on 2 changes with doping (mark 50%), which misses; AlN alloys' sound speed, 6% on 5 values (mark 7%) and 20% on 3 changes with doping (mark 50%); AlN alloys' static permittivity, 19% on 8 values (mark 20%); wurtzites' optical permittivity, 12% on 11 values (mark 10%) and 37% on 5 changes with doping (mark 50%), which misses.", "For AlN and its alloys alone, the sizes were off by these amounts: static permittivity −35 to +15% (9 values); constants e −13 to +24% (14 values); constants d −22 to +28% (9 values); coupling −4 to +94% (7 values); stiffness −16 to +14% (19 values); optical permittivity −6 to −3% (3 values).", "Most alloys' measured values are films' or resonators', and laboratories differ by up to about half, so that error may not all be the method's. Strained films, GaN's piezoelectric constants and hosts other than AlN, GaN and ZnO weren't checked against measurements.", "Against denser k-meshes, in three alloys, the semilocal permittivities, stiffnesses and e33 moved by 0.2% at most, and the shears' e by under 2%.", "In 8 polar cells VASP, along our DFT code's patterns of shifts, differed on average by 12.6% in the ions' part of ε33, 1.2% in e33 and 0.3% in C33.", "In 12 nitride alloys, the standard deviation between two or three quasi-random arrangements was 0 to 8% in e33, 1 to 12% in d33f and 0 to 5% in ε33."], "phases": {"wurtzite": {"static_permittivity_33": {"r²SCAN+rVV10": 9.9, "r²SCAN": 9.97, "PBEsol": 10.55, "LDA": 10.2}, "static_permittivity_11": {"r²SCAN+rVV10": 8.61, "r²SCAN": 8.63, "PBEsol": 9.21, "LDA": 8.95}, "optical_permittivity_33": {"r²SCAN+rVV10": 5.26, "r²SCAN": 5.24, "PBEsol": 5.76, "LDA": 5.61}, "optical_permittivity_11": {"r²SCAN+rVV10": 4.91, "r²SCAN": 4.89, "PBEsol": 5.37, "LDA": 5.23}, "e33_C_per_m2": {"r²SCAN+rVV10": 0.86, "r²SCAN": 0.81, "PBEsol": 0.86, "LDA": 0.91}, "e31_C_per_m2": {"r²SCAN+rVV10": -0.78, "r²SCAN": -0.76, "PBEsol": -0.79, "LDA": -0.81}, "e15_C_per_m2": {"r²SCAN+rVV10": -0.59, "r²SCAN": -0.57, "PBEsol": -0.59, "LDA": -0.61}, "d33f_pm_per_V": {"r²SCAN+rVV10": 2.14, "r²SCAN": 2.03, "PBEsol": 2.24, "LDA": 2.26}, "e31f_C_per_m2": {"r²SCAN+rVV10": -1.02, "r²SCAN": -0.99, "PBEsol": -1.03, "LDA": -1.08}, "thickness_coupling_kt2_percent": {"r²SCAN+rVV10": 2.1, "r²SCAN": 1.8, "PBEsol": 2.0, "LDA": 2.2}, "C33_GPa": {"r²SCAN+rVV10": 403, "r²SCAN": 399, "PBEsol": 381, "LDA": 403}, "C11_GPa": {"r²SCAN+rVV10": 369, "r²SCAN": 368, "PBEsol": 345, "LDA": 362}, "C12_GPa": {"r²SCAN+rVV10": 167, "r²SCAN": 164, "PBEsol": 159, "LDA": 168}, "C13_GPa": {"r²SCAN+rVV10": 114, "r²SCAN": 111, "PBEsol": 110, "LDA": 118}, "C44_GPa": {"r²SCAN+rVV10": 79, "r²SCAN": 80, "PBEsol": 72, "LDA": 75}, "sound_speed_along_c_km_per_s": {"r²SCAN+rVV10": 8.96, "r²SCAN": 8.93, "PBEsol": 8.74, "LDA": 8.88}, "gap_eV": {"r²SCAN+rVV10": 2.44, "r²SCAN": 2.46, "PBEsol": 1.96, "LDA": 2.12, "HSE06": 3.24}, "lattice_constants_A": {"r²SCAN+rVV10": [3.144, 5.321], "r²SCAN": [3.15, 5.328], "PBEsol": [3.149, 5.334], "LDA": [3.123, 5.294]}, "what_explains_them_in_r²SCAN+rVV10": {"c_over_a": 1.692, "mean_u": 0.3706, "least_and_most_buckling_of_a_column_A": [0.52, 0.81], "volume_per_cation_site_A3": 22.78, "density_g_per_cm3": 5.122, "by_element": {"Al": {"coordination": 4.0, "bond_A": 1.881, "bader_charge_e": 2.5, "born_charge_11_33_e": [2.56, 2.71], "shift_against_N_pm_per_MV_per_cm": 0.19, "shift_against_N_pm_per_percent_of_strain": 0.53}, "In": {"coordination": 4.0, "bond_A": 2.101, "bader_charge_e": 1.55, "born_charge_11_33_e": [2.68, 2.84], "shift_against_N_pm_per_MV_per_cm": 0.25, "shift_against_N_pm_per_percent_of_strain": 1.35}, "N": {"coordination": 3.7, "bond_A": 1.923, "bader_charge_e": -2.18, "born_charge_11_33_e": [-2.6, -2.75]}}, "mean_stress_in_the_plane_GPa": -13.0, "effective_polar_frequency_11_33_per_cm": [624, 590], "ions'_part_of_the_permittivity_33": {"linear": 4.64, "between fields of ±1 MV/cm": 4.64}, "with_the_ions_clamped": {"e33_C_per_m2": -0.72, "C33_GPa": 479}, "ions'_part_of_e33_C_per_m2": {"linear": 1.58, "between strains of ±0.5%": 1.58}}}}, "changes": {"from": "AlN with In on 33.3% of the cation sites, as a (0001) film at 0% biaxial strain", "the wurtzite phase's static permittivity along c": {"r²SCAN+rVV10": -0.53, "r²SCAN": -0.52, "PBEsol": -0.59, "LDA": -0.55, "methods_agree_on_the_sign": "yes"}, "the wurtzite phase's e33, in C/m²": {"r²SCAN+rVV10": -0.45, "r²SCAN": -0.45, "PBEsol": -0.44, "LDA": -0.44, "methods_agree_on_the_sign": "yes"}, "the wurtzite phase's d33 with its plane clamped, in pm/V": {"r²SCAN+rVV10": -1.79, "r²SCAN": -1.76, "PBEsol": -1.9, "LDA": -1.82, "methods_agree_on_the_sign": "yes"}, "the wurtzite phase's thickness coupling kt², in %": {"r²SCAN+rVV10": -3.2, "r²SCAN": -3.1, "PBEsol": -3.2, "LDA": -3.3, "methods_agree_on_the_sign": "yes"}, "the wurtzite phase's C33, in GPa": {"r²SCAN+rVV10": 70, "r²SCAN": 68, "PBEsol": 67, "LDA": 71, "methods_agree_on_the_sign": "yes"}}, "r²SCAN+rVV10_structure_of_the_wurtzite_phase": {"cell_A": [[9.433, 0.0, 0.0], [0.0, 10.893, 0.0], [0.0, 0.0, 10.642]], "fractional_positions": {"Al": "0.9979 0.0098 0.9947; 0.1628 0.2465 0.9983; 0.9968 0.1608 0.2440; 0.9936 0.0080 0.4984; 0.1555 0.2508 0.5000; 0.9945 0.1675 0.7471; 0.1576 0.4127 0.7501; 0.9955 0.6735 0.2612; 0.1589 0.9259 0.2523; 0.9911 0.4986 0.5100; 0.9920 0.6663 0.7430; 0.1568 0.9208 0.7497; 0.3308 0.1674 0.2561; 0.5057 0.4115 0.2494; 0.5091 0.2505 0.4877; 0.3340 0.4945 0.0012; 0.5042 0.7449 0.9938; 0.5062 0.9204 0.2558; 0.5126 0.7530 0.5053; 0.5082 0.9134 0.7434; 0.8316 0.2471 0.9889; 0.6718 0.1627 0.2571; 0.6742 0.9992 0.4981; 0.8335 0.2475 0.5028; 0.6730 0.1621 0.7375; 0.8327 0.4139 0.7440; 0.6639 0.5001 0.9929; 0.8388 0.9222 0.2571; 0.6728 0.5008 0.5050; 0.8320 0.7522 0.5038; 0.6738 0.6689 0.7442; 0.8377 0.9195 0.7398", "In": "0.1636 0.4104 0.2534; 0.9954 0.4918 0.9947; 0.1569 0.7540 0.0054; 0.1601 0.7555 0.5006; 0.3361 0.9930 0.0089; 0.5064 0.2520 0.0122; 0.3377 0.0034 0.4965; 0.3313 0.1658 0.7466; 0.5078 0.4121 0.7509; 0.3391 0.6704 0.2444; 0.3374 0.4946 0.5006; 0.3337 0.6723 0.7577; 0.6694 0.9990 0.0025; 0.8300 0.4104 0.2572; 0.8296 0.7544 0.9997; 0.6662 0.6679 0.2559", "N": "0.9971 0.0010 0.1795; 0.1640 0.2306 0.1786; 0.9941 0.1691 0.4295; 0.1450 0.4127 0.4495; 0.9993 0.0064 0.6792; 0.1469 0.2543 0.6786; 0.9988 0.1723 0.9306; 0.1808 0.4052 0.9314; 0.9965 0.5199 0.1901; 0.1505 0.7625 0.2058; 0.9807 0.6565 0.4382; 0.1471 0.9332 0.4259; 0.9968 0.4999 0.6904; 0.1471 0.7593 0.6980; 0.9953 0.6626 0.9143; 0.1503 0.9297 0.9256; 0.3354 0.0000 0.2123; 0.5034 0.2431 0.2114; 0.3296 0.1900 0.4342; 0.5240 0.4131 0.4281; 0.3331 0.9787 0.6948; 0.5171 0.2383 0.6642; 0.3237 0.1716 0.9430; 0.4989 0.4288 0.9446; 0.3480 0.4870 0.1794; 0.5071 0.7736 0.1677; 0.3528 0.6782 0.4435; 0.5214 0.9098 0.4327; 0.3170 0.4910 0.6951; 0.5178 0.7542 0.6808; 0.3414 0.6586 0.9575; 0.5031 0.8986 0.9190; 0.6708 0.0008 0.2041; 0.8316 0.2329 0.1733; 0.6736 0.1632 0.4363; 0.8316 0.4123 0.4566; 0.6704 0.9982 0.6798; 0.8339 0.2488 0.6828; 0.6762 0.1712 0.9149; 0.8127 0.4061 0.9244; 0.6546 0.4932 0.1704; 0.8462 0.7634 0.1985; 0.6705 0.6648 0.4544; 0.8370 0.9166 0.4394; 0.6833 0.5087 0.6807; 0.8342 0.7546 0.6835; 0.6558 0.6581 0.9242; 0.8502 0.9282 0.9165"}}, "run_times": ["one phase's search with PET-MAD, and its r²SCAN+rVV10 relaxations in our DFT code (96 atoms): 189 s on 4 vCPUs (AMD EPYC).", "one phase's search with PET-MAD, and its r²SCAN+rVV10 relaxations in our DFT code (96 atoms): 113 s on 8 vCPUs (AMD EPYC).", "one phase's r²SCAN+rVV10 relaxations in our DFT code as a clamped film, with starts and steps from PET-MAD (96 atoms): 101 s on 8 vCPUs (AMD EPYC).", "r²SCAN+rVV10 relaxations and responses to fields and strains, for 1 phase, in our DFT code (96 atoms): 50 s on one H200.", "the phases relaxed again in r²SCAN, in our DFT code, with steps from PET-MAD (96 atoms): 67 s on 8 vCPUs (AMD EPYC).", "r²SCAN relaxations and responses to fields and strains, for 1 phase, in our DFT code (96 atoms): 33 s on one H200.", "the phases relaxed again in PBEsol, in our DFT code, with steps from PET-MAD (96 atoms): 43 s on 8 vCPUs (AMD EPYC).", "PBEsol relaxations and responses to fields and strains, for 1 phase, in our DFT code (96 atoms): 31 s on one H200.", "the phases relaxed again in LDA, in our DFT code, with steps from PET-MAD (96 atoms): 42 s on 8 vCPUs (AMD EPYC).", "LDA relaxations and responses to fields and strains, for 1 phase, in our DFT code (96 atoms): 25 s on one H200.", "HSE06 single points in our DFT code, with a search for lower electronic states (96 atoms): 10 s on one H200."]}